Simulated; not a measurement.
{"formula": "Hf2TiO6", "space_group": "P4_2/mnm", "property": "band gap", "method": {"name": "HSE06, without phonons or spin–orbit coupling, but for the values that name the coupling", "program": "dft", "known_error": "In our tests on 35 oxides of early transition metals to which it gave over 4 eV, HSE06's gap was always wider than the measured one, mostly an edge of absorption, by 1.0 eV on average."}, "notes": ["HSE06's band edges were sought on its k-mesh, at points where the ground state's bands lie at or near their edges, and where its own levels pointed to a narrower gap. So a place that symmetry doesn't fix is usually taken from those bands, and is only rough.", "The change that spin–orbit coupling makes to the gap is from HSE06 made self-consistent with it.", "Coordinates of k are in the reciprocal axes of the conventional cell."], "values": {"band_gap_eV": 4.31, "gap_type": "indirect", "valence_top_at": "Γ", "conduction_bottom_at": "near k = (0.25, 0, 0)", "least_direct_gap_eV": 4.36, "least_direct_gap_at": "Γ", "band_gap_with_spin_orbit_eV": 4.31, "least_direct_gap_with_spin_orbit_eV": 4.35}, "structure": {"cell": {"a": 4.756, "c": 9.4}, "sites": [["Hf", "4e", 0, 0, 0.3328], ["Ti", "2a", 0, 0, 0], ["O", "4f", 0.2956, 0.2956, 0], ["O", "8j", 0.3089, 0.3089, 0.3411]], "relaxed_in": "r²SCAN", "starting_structure": "a calculated one from the Alexandria database"}, "ground_state": {"method": "r²SCAN", "program": "dft", "energy_above_hull_meV_per_atom": 50, "band_gap_eV": 3.07, "band_gap_with_spin_orbit_eV": 3.07, "magnetic_order": "none"}, "run_times": {"this_property": ["HSE06 single point with band energies, 2 runs (18 atoms): 18 s (18 k-points, bands at 1 k-point) and 59 s (32 k-points, bands at 3 k-points) on 16 vCPUs (AMD EPYC).", "HSE06+SOC single point with band energies (18 atoms, 18 k-points, bands at 1 k-point): 3.1 min on 32 vCPUs (Intel Xeon).", "Together these used 2.0 vCPU-hours."]}}